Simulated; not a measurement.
{"formula": "FeAlBr6", "space_group": "Cm", "property": "refractive index and optical absorption", "method": {"name": "r²SCAN+U+rVV10 by independent particles, moved to HSE06's gap, without excitons, local fields, phonons or spin–orbit coupling", "program": "dft", "known_error": "We have no test on magnets, and in our tests on 54 other crystals with direct gaps over 1.2 eV, it missed the refractive index measured below the gap by 3% on average."}, "notes": ["In a magnet one shift for all transitions is crude, and those within an ion's own shell, which colour many such crystals, are missing.", "The onsets share the error of HSE06's gap. In our tests on 44 magnetic insulators of 3d metals, HSE06 missed the measured gap, mostly an edge of absorption, by 0.7 eV on average, and was usually too wide.", "The remaining notes are on the crystal's structure and ground state.", "In our tests on five chlorides and bromides, the gap in r²SCAN with a U was up to 1.5 eV too narrow.", "r²SCAN+U+rVV10 can choose the wrong magnetic order, or give one to a crystal that really has none."], "values": {"refractive_index_at_long_wavelengths": 1.86, "electronic_permittivity": 3.45, "refractive_index_at_589_nm": 1.96, "refractive_index_at_589_nm_by_polarisation": {"along b": 1.83, "at 4° from a": 1.99, "nearly perpendicular to the ab plane": 2.06}, "birefringence_at_long_wavelengths": 0.157, "birefringence_at_589_nm": 0.226, "abbe_number": 7.6, "onset_of_direct_absorption_at_1_per_μm_eV": 2.88, "onset_above_band_gap_eV": 0.08, "onset_of_direct_absorption_at_10_per_μm_eV": 3.04, "direct_absorption_at_589_nm_per_μm": 0, "efficiency_of_an_ideal_solar_cell_0.5_μm_thick_by_direct_absorption_percent": 6.2}, "structure": {"cell": {"a": 12.579, "b": 7.284, "c": 7.21, "beta": 125.06}, "sites": [["Fe", "2a", 0, 0, 0], ["Al", "2a", 0.3069, 0, 0.1481], ["Br", "2a", 0.3464, 0, 0.8799], ["Br", "2a", 0.4754, 0, 0.5137], ["Br", "2a", 0.8219, 0, 0.6352], ["Br", "2a", 0.9689, 0, 0.2835], ["Br", "4b", 0.1572, 0.2432, 0.0712]], "relaxed_in": "r²SCAN+U+rVV10 (U = 2.5 eV on Fe)", "starting_structure": "a guess, made by putting other elements into another crystal's structure, and relaxing or resizing it with learned potentials"}, "ground_state": {"method": "r²SCAN+U+rVV10", "program": "dft", "energy_above_hull_meV_per_atom": 61, "magnetic_order": "antiferromagnetic"}, "notes_on_the_results": {"notes": ["Every transition is moved up by 0.83 eV, which makes the least direct gap 2.81 eV, as in HSE06. That is also its band gap, to within 0.02 eV.", "The transition across r²SCAN+U+rVV10's least direct gap is weak: its Kane energy 2|p|²/m is 0.03 eV, as a mean over polarisations. That is summed over the 2 transitions within about 0.03 eV of the lowest. No transition at that point up to 3.0 eV higher has a mean Kane energy of 1 eV.", "The polarisations' onsets lie close together: their spread, from where one reaches 1 per μm to where all do, is 0.06 eV.", "Up to 10 eV, the mean ε₂, smoothed by 0.1 eV, has peaks of 2.7 at 3.2 eV, 0.93 at 5.2 eV, 0.70 at 6.0 eV and 3.4 at 8.3 eV.", "Sunlight (AM1.5G) offers 3.1 mA/cm² above the band gap of 2.80 eV, of which a film 500 nm thick on a mirror, with no reflection at its front, absorbs 2.7. With only the radiative loss of a perfect absorber with that gap, a film's efficiency would be 6.2%."]}, "run_times": {"this_property": ["HSE06 single point with band energies (16 atoms, 18 k-points, bands at 6 k-points, spin-polarised): 57 s on 16 vCPUs (Intel Xeon).", "r²SCAN+U+rVV10 single point with independent-particle optics (16 atoms, 72 k-points, 36-point k-mesh for the optics, 164 bands, k·p interpolation between the k-points, spin-polarised): 84 s on 16 vCPUs (Intel Xeon).", "r²SCAN+U+rVV10 single point with independent-particle optics (16 atoms, 72 k-points, 1 k-point for the optics, 42 empty bands, spin-polarised): 53 s on 16 vCPUs (Intel Xeon).", "Together these used 52 vCPU-minutes."]}}